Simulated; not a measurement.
{"formula": "K2Ni2TeO6", "space_group": "C2/m", "property": "altermagnetism and spin splitting", "method": {"name": "r²SCAN+U (U = 2.4 eV on Ni)", "program": "dft", "known_error": "Its classing of a given order agreed with a second analysis for all 137 antiferromagnets in our tests, so it is as sure as the calculated order and structure."}, "notes": ["These values belong to the calculated collinear order, which may well not be the real one, and another order would have others.", "In the calculated order, spins are opposed in all of the Ni–Ni pairs at 3.03 Å and in none at 3.06 Å. The real crystal's pattern can be another.", "The values leave out spin–orbit coupling.", "The remaining notes are on the crystal's structure and ground state.", "In our tests on oxides of divalent Mn or Ni, the gap in r²SCAN with a U was mostly too narrow, by up to 1.8 eV.", "r²SCAN+U can choose the wrong magnetic order, or give one to a crystal that really has none."], "structure": {"cell": {"a": 5.302, "b": 9.132, "c": 6.496, "beta": 108.48}, "sites": [["K", "4g", 0, 0.1754, 0], ["Ni", "4h", 0, 0.334, 0.5], ["Te", "2c", 0, 0, 0.5], ["O", "4i", 0.2445, 0, 0.3308], ["O", "8j", 0.2193, 0.156, 0.6712]], "relaxed_in": "r²SCAN+U (U = 2.4 eV on Ni)", "starting_structure": "a calculated one from the Alexandria database"}, "values": {"is_altermagnet": false, "largest_spin_moment_within_a_sphere_μB": 1.7}, "ground_state": {"method": "r²SCAN+U", "program": "dft", "energy_above_hull_meV_per_atom": 0, "magnetic_order": "antiferromagnetic"}, "notes_on_the_results": {"notes": ["It isn't an altermagnet, since a translation takes one spin's atoms to the other's, which makes the two spins' bands the same at every k-point. None of the orders that were searched is one."]}}